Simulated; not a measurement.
{"formula": "YSc6Mg", "space_group": "P-6m2", "property": "magnetic ground state among collinear orders", "method": {"name": "r²SCAN", "program": "dft", "known_error": "On metals with no moment on V to Ni or in an f shell in our tests, it told rightly whether a magnet has a net moment or is an antiferromagnet in 4 of 7, gave moments to 7 of 18 that have no magnetic order, and made weak magnets' moments several times too large. Its competing phases and elements may have used any of our builds. Put on one zero, their energies agreed within 0.13 meV per atom in nine of ten, but about one magnetic run in fifty ended in another state."}, "notes": ["The moments are spins alone, and a site's is that within a sphere whose radius is about 0.4 of its atom's shortest bond.", "A label such as Sc1 counts that element's sites, in the structure's order.", "The polarisation is averaged over about 0.1 eV.", "r²SCAN can give a metal moments that are too large, or that the real one lacks, and can choose the wrong order."], "caution": "Some of these results are doubtful; see the notes after them.", "structure": {"cell": {"a": 6.66, "c": 5.38}, "sites": [["Y", "1a", 0, 0, 0], ["Sc", "3j", 0.5, 0.5, 0], ["Sc", "3k", 0.8319, 0.1681, 0.5], ["Mg", "1d", "1/3", "2/3", 0.5]], "relaxed_in": "r²SCAN", "starting_structure": "a calculated one from the Alexandria database"}, "values": {"magnetic_order": "ferromagnetic", "kind_of_order_is_decided_in_this_method": true, "net_moment_μB_per_formula_unit": 5.29, "magnetisation_T": 0.3, "site_moments_μB": {"Y": 0.28, "Sc1": 0.52, "Sc2": 0.51, "Mg": 0.09}, "spin_polarisation_at_fermi_level_percent": 11, "list_of_orders": [{"order": "parallel spins", "energy_meV_per_magnetic_atom": 0}, {"order": "spins opposed in half of the Sc1–Sc2 pairs at 3.30 Å, half of the Sc2–Y pairs at 3.32 Å and none of the Sc2–Sc2 pairs at 3.36 Å (0.2 μB on Y and 0.4 μB on Sc)", "energy_meV_per_magnetic_atom": 9.1}, {"order": "spins opposed in none of the Sc1–Sc2 pairs at 3.30 Å and 2/3 of the Sc2–Sc2 pairs at 3.36 Å (0.1 μB on Y and 0.3 μB on only 2/3 of the Sc)", "energy_meV_per_magnetic_atom": 22}]}, "ground_state": {"method": "r²SCAN", "program": "dft", "energy_above_hull_meV_per_atom": 88}, "notes_on_the_results": {"notes": ["By their coarse meshes of k-points, the list's energies can be several meV off.", "This is the lowest state found from 12 collinear starts. The list's distances and energies, per Y or Sc atom, are from rougher runs with fewer k-points, on the structure relaxed from parallel spins. With the two compared states relaxed and with the full k-points, the best other state (spins opposed in half of the Sc1–Sc2 pairs at 3.30 Å and none of Sc2–Sc2 at 3.36 Å) lies 7.8 meV per Y or Sc atom higher. The list leaves out the state without moments, which lies at +37."]}}